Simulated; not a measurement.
{"formula": "Mg4Sb2O9", "space_group": "P-3c1", "property": "point defect", "of": {"defect": "N on O's site", "site": ["O", "6f", 0.2864, 0, 0.25]}, "method": {"name": "r²SCAN supercell at one k-point, searched from several starting structures in PBEsol, corrected for its size, and set against HSE06's band edges", "program": "VASP 6.6.1, with our DFT code for the band edges and the permittivity, and pydefect 0.10.1 for the correction", "known_error": "Twenty-four acceptors' levels were 0.26 eV from measured ones on average, and mostly too deep; formation energies were 0.5 eV off for Schottky and Frenkel pairs, nearly all in halides, and a like calculation of neutral oxygen vacancies was 0.8 eV off."}, "notes": ["Charges from +1 to −1 were calculated, in a supercell of 120 atoms whose images lie 10.3 Å apart. There, at one mean-value k-point, away from Γ, VASP relaxed eleven defect structures with PBEsol, and then, with r²SCAN, the best at each charge that the defect held. A relaxation stops, often at its first step in the second functional, once it is predicted to gain under 4 meV more in the first or 8 meV in the second, and that gain is counted. One that runs out of steps may have up to 50 meV left. The size correction (after Kumagai and Oba) uses a static permittivity of 8.3 to 11.1 by axis. Of two sites it is on the one that is lowest at a charge of −1, by 0.52 eV in PBEsol. Its other charges were started only there, and on another site its levels may differ.", "N₂ and O₂ are taken as no richer than at 1000 K and 1 bar, and all else is at 0 K.", "Each charge's spin was chosen at a k-point that splits degenerate levels, and in PBEsol unless another came close there, so a higher one may be the true one. Only the nearest neighbours are listed, so longer bonds may be left out. HSE06 often makes so wide a gap too narrow, by a few tenths of an eV or, in the widest, by over 2 eV, so levels may lie further from one edge or both than is given, and one just inside the true gap may be missed. The edges' error also passes into the formation energies of charged states, and of those with a shallow or localised carrier.", "The remaining notes are on the crystal's structure and ground state.", "The gap in r²SCAN is typically 20 to 30% too narrow, by our tests."], "values": {"host_band_gap_eV": 4.82, "stable_charges": [1, 0, -1], "transition_levels": [{"charges": "+1/0", "above_valence_band_eV": 1.04, "below_conduction_band_eV": 3.78}, {"charges": "0/-1", "above_valence_band_eV": 2.6, "below_conduction_band_eV": 2.22}], "formation_energy_with_fermi_level_at_valence_band_top_eV": {"+1": 2.86, "0": 3.9, "-1": 6.5}, "formation_energy_with_fermi_level_in_mid_gap_eV": 3.9, "growth_for_these_energies": {"favours_the_defect": "most", "chemical_potentials_from_elements_at_0_K_eV": {"N": -1.03, "O": -2.21}, "in_equilibrium_with": ["N₂ gas at 1000 K and 1 bar", "solid MgO from the Materials Project", "solid MgSb₂O₄ from the Materials Project"]}, "unpaired_electrons": {"+1": 2, "0": 1, "-1": 0}, "capture_of_a_carrier": {"charge_before": -1, "captures": "hole", "zero_phonon_line_eV": 2.6, "relaxation_energy_eV": 1.04, "mean_phonon_energy_meV": 61, "huang_rhys_factor": 17.1, "classical_barrier_to_nonradiative_capture_eV": 0.58, "emission_peak_if_radiative_eV": 1.56, "emission_width_at_300_K_eV": 0.65}}, "structure": {"cell": {"a": 5.169, "c": 13.962}, "sites": [["Mg", "4d", "1/3", "2/3", 0.0175], ["Mg", "4d", "1/3", "2/3", 0.3131], ["Sb", "4c", 0, 0, 0.1441], ["O", "6f", 0.2864, 0, 0.25], ["O", "12g", 0.0288, 0.3525, 0.9144]], "relaxed_in": "r²SCAN", "starting_structure": "a calculated one from the Alexandria database"}, "ground_state": {"method": "r²SCAN", "program": "our DFT code", "energy_above_hull_meV_per_atom": 0, "magnetic_order": "none"}, "notes_on_the_results": {"notes": ["Aligned by the mean electrostatic potential, HSE06's valence-band top lies 0.87 eV below r²SCAN's, and its conduction-band bottom 0.27 eV above r²SCAN's, whose gap is 3.68 eV with the supercell's settings. These values leave out spin–orbit coupling, which hardly changes the ground state's gap. Unless it is said below, a deep level stays put while those edges move, so its depth changes by that edge's shift.", "At a charge of −1, it has 2 Sb at 2.03 Å and 2 Mg at 2.05 Å, where O had 2 Mg at 2.05 Å and 2 Sb at 2.09 Å. At a charge of 0, with one unpaired electron and 76% of the atoms' spin on one N, it has 2 Sb at 2.11 Å and 2 Mg at 2.14 Å, where O had 2 Mg at 2.05 Å and 2 Sb at 2.09 Å. At a charge of +1, with two unpaired electrons and 63% of the atoms' spin on one N, it has 2 Sb at 2.18 Å, 2 Mg at 2.21 Å and 2 O at 2.47 Å, where O had 2 Mg at 2.05 Å, 2 Sb at 2.09 Å and 2 O at 2.56 Å.", "At a charge of −1 the defect can capture a hole from the valence-band top, which frees 2.60 eV. The atoms then move, by 1.9 amu^½ Å in mass-weighted distance, and give 1.04 eV to phonons, so the emission peaks at 1.56 eV. Of that relaxation, 0.32 eV is the correction for the cell's size, mostly for the ions' polarisation beyond it. The motion and its forces are only those within the cell. By the forces that set off that motion, the phonons' mean energy is 61 meV, and so the Huang–Rhys factor is 17. That makes the band 0.60 eV wide at half its height in the cold, and 0.65 eV at 300 K. The two states' parabolas cross 0.58 eV up, which is the classical barrier to capture without light. Any error in HSE06's gap passes into these energies. Stiff modes rule the phonons' mean energy, so the Huang–Rhys factor is a lower bound. The hole is taken from its band's edge, though by this method it first traps itself in this crystal, by 0.73 eV, which would lower the zero-phonon line by as much. In our tests in GaN, this method's emission peaks were 0.15 to 0.9 eV too low."]}, "run_times": {"this_property": ["Our DFT code, HSE06 single point (30 atoms, 36 k-points): 46 s on 16 vCPUs (AMD EPYC).", "Our DFT code, r²SCAN single point with band energies (30 atoms, 72 k-points, bands at 4 k-points): 16 s on 4 vCPUs (AMD EPYC).", "Our DFT code, r²SCAN DFPT Γ-point phonons, permittivity and Born charges with their ground state (30 atoms, 36 k-points, further k-points of its own for the field's response): 64 s on 16 vCPUs (AMD EPYC).", "pydefect, finite-size charge corrections, 12 runs: 2 to 4 s each on 4 vCPUs, summing to 28 s.", "Its runs, timed or not, include those on the perfect crystal, and any on an element, but not those behind its hull of competing phases."]}}